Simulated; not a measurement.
{"formula": "YCdIO6", "space_group": "P-31c", "property": "relaxed structure and formation energy", "method": {"name": "r²SCAN", "program": "our DFT code", "known_error": "On oxides and halides in our tests, it missed measured formation enthalpies by 0.07 eV per atom and volumes by 1% on average. Its competing phases and elements may have used any of our builds. Put on one zero, their energies agreed within 0.13 meV per atom in nine of ten, but about one magnetic run in fifty ended in another state."}, "notes": ["A learned potential took the relaxation's first steps, and DFT finished it. No distortion of lower symmetry was looked for, except any that an order of spins or orbitals brings, so the crystal may be unstable against one.", "The values with spin–orbit coupling rest on a further run, with no atom moved. All the others leave it out. In our tests on six compounds, our DFT code and VASP differed by 0.01 eV per atom on average in the coupling's effect on the formation energy.", "The hull is built from a list of measured and predicted phases of these elements, in the same method. Most of those were relaxed by a learned potential and then loosely by DFT, which in a few left the potential's cell as it was.", "In our tests the cohesive energies of 22 transition metals missed by 0.4 eV per atom on average, and a compound carries its elements' errors in proportion.", "Our list of phases has no other structure of this formula, so none was compared.", "The gap of an oxide of Zn, Cd, In or tetravalent Sn in r²SCAN is often half the real one."], "values": {"formation_energy_eV_per_atom": -1.535, "energy_above_hull_meV_per_atom": 55, "cohesive_energy_eV_per_atom": 4.15, "band_gap_eV": 2.29, "gap_is_direct": false, "least_direct_gap_eV": 2.42, "density_g_per_cm3": 5.81, "volume_Å3_per_atom": 13.47, "magnetic_order": "none", "formation_energy_with_spin_orbit_eV_per_atom": -1.524, "band_gap_with_spin_orbit_eV": 2.29, "least_direct_gap_with_spin_orbit_eV": 2.43, "dimensions_of_bonding": 3, "is_polar": false, "nearest_neighbours_Å": {"I–O": 1.89, "Y–O": 2.26, "Cd–O": 2.36}, "neighbours": {"Y": "6 O at 2.26 Å [YO₆ octahedron, angles 70 to 100°]", "Cd": "6 O at 2.36 Å [CdO₆ octahedron, angles 84 to 96°]", "I": "6 O at 1.89 Å [IO₆ octahedron]", "O": "1 I at 1.89 Å, 1 Y at 2.26 Å and 1 Cd at 2.36 Å"}, "shortest_distances_of_other_pairs_Å": {"Y–Cd": 3.93}, "lowest_mixture_of_other_formulas": [{"formula": "Y3IO8", "space_group": "P2_1/c", "share_of_atoms": 0.444, "formation_energy_eV_per_atom": -2.652, "structure_is_by_analogy": true}, {"formula": "Cd5I2O12", "space_group": "P2_1", "share_of_atoms": 0.352, "formation_energy_eV_per_atom": -0.886, "structure_is_by_analogy": true}, {"formula": "Cd(IO3)2", "space_group": "P2_12_12_1", "share_of_atoms": 0.167, "formation_energy_eV_per_atom": -0.593, "structure_is_from": "the Materials Project"}, {"formula": "O2", "space_group": "C2/m", "share_of_atoms": 0.037, "formation_energy_eV_per_atom": -0.028, "structure_is_from": "the Materials Project"}], "energy_above_that_mixture_meV_per_atom": 55}, "structure": {"cell": {"a": 5.559, "c": 9.057}, "sites": [["Y", "2c", "1/3", "2/3", 0.25], ["Cd", "2b", 0, 0, 0], ["I", "2d", "2/3", "1/3", 0.25], ["O", "12i", 0.0508, 0.3866, 0.6337]], "relaxed_in": "r²SCAN", "before_relaxation": {"source": "a calculated one from the Alexandria database", "space_group": "P-31c", "cell": {"a": 5.621, "c": 9.266}, "sites": [["Y", "2c", "1/3", "2/3", 0.25], ["Cd", "2b", 0, 0, 0], ["I", "2d", "2/3", "1/3", 0.25], ["O", "12i", 0.0491, 0.387, 0.6347]]}}, "notes_on_the_results": {"notes": ["Through its 6 O, Y shares edges with 3 I, and corners with 6 Cd. Through its 6 O, Cd shares corners with 6 Y and 6 I. Through its 6 O, I shares edges with 3 Y, and corners with 6 Cd.", "The formation energy is relative to hcp Y (ferromagnetic in r²SCAN, unlike the real metal; the moments lower that metal by about 40 meV per Y atom), hcp Cd, solid I₂ and O₂ molecules.", "No moments survive from a start with parallel spins.", "The band gap is indirect, from M to Γ. The least direct gap lies at Γ."]}, "run_times": {"relaxation_and_ground_state": ["The learned potential PET-MAD, first guess at the structure, which DFT may not use (18 atoms): 10 s on 4 vCPUs (AMD EPYC).", "Our DFT code, r²SCAN single point, 3 runs (18 atoms): from 10 s (24 k-points) to 15 s (196 k-points) on 4 vCPUs (Intel Xeon), summing to 40 s.", "Our DFT code, r²SCAN relaxation (18 atoms, 48 k-points, 6 steps): 13 s on 4 vCPUs (Intel Xeon).", "Our DFT code, r²SCAN single point with band energies (18 atoms, 48 k-points, bands at 52 k-points): 11 s on 16 vCPUs (Intel Xeon).", "Our DFT code, r²SCAN single point with band energies (18 atoms, 48 k-points, bands at 9 k-points): 14 s on 4 vCPUs (Intel Xeon).", "Our DFT code, r²SCAN+SOC single point with band energies (18 atoms, 24 k-points, bands at 10 k-points): 25 s on 16 vCPUs (Intel Xeon).", "Together these used 15 vCPU-minutes."]}}